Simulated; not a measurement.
{"material": "amorphous SiO₂/largely crystalline HfO₂ with an oxide layer of 75% Sn and 25% Nd", "family": "dipole layers between amorphous silica and largely crystalline hafnia", "design": {"dopant": "Sn", "codopant": "Nd", "share": 25}, "added_cations_1e14_per_cm2": {"Nd": 1.81, "Sn": 5.44}, "method": "Learned potentials made this structure. NEP89 quenched the two films, and PET-MAD relaxed them, and then, with every mass set to 25 u, melted the middle of the stack at 5000 K, held it at 3200 K for 4.5 ps, cooled it to 1400 K in 9 ps and then to 100 K, and relaxed it. r²SCAN in our DFT code at 500 eV (PAW, Γ point, dipole correction) then relaxed it for up to 12 steps, towards 0.12 eV/Å. Atoms tagged 0 stayed where the potentials put them, and those tagged 2 moved as one body. The undoped stacks' and crystalline oxides' values were calculated beforehand in our DFT code, with the same PAW files. A threshold shift is the vacuum step of a blank, which is the same stack with a layer of HfO₂, less this stack's. The learned potential is poor for open 4f shells, so it melted La in place of Nd, and only the DFT relaxation tells the two apart. There Nd is trivalent, with its 4f electrons held in the core, so their levels are left out of the gap.", "check_against_measurements": "This method missed its check: for six elements, differences between mean shifts were 0.32 V off, where 0.25 was allowed and predicting no change gives 0.44. That supports a large change's direction, and not its size. The other quantities are unchecked. No measured shift was compared for Nd. No measured shift was compared for Sn.", "limits": "There is no silicon channel, gate metal or fixed charge, and the layer was put at the interface by hand. The potentials have no explicit long-range electrostatics. PET-MAD's energies favour large dipoles more than r²SCAN's do, so it probably exaggerates differences between layers. The slab's free faces can set its gap. The melt's height is fixed by an assumed volume for each oxide, which the added thickness mostly repeats.", "note": "This is one small glass. Its step scatters from glass to glass by 0.6 to 1.2 V, depending on the layer, so only the mean of many is a prediction. A state's shares are as our DFT code divides it among the atoms, and another division would give other shares.", "caution": "Some of these results are doubtful; see the notes after them.", "zero_of_the_shifts": "The blank only adds HfO₂ to HfO₂, which should shift nothing, yet its vacuum step lies 0.26 ± 0.05 V from that of the stack with no layer, for an unknown cause. So the zero of these shifts is unsure by about that much, and those from the blank were mostly more negative than the measured ones. This layer's mean shift is negative from the blank and positive from the stack with no layer, so the calculation doesn't show which way it moves a threshold.", "threshold_shift_of_all_cells_V": {"mean": -0.174, "standard_error": 0.07, "cells": 122, "mean_from_the_stack_with_no_layer": 0.072}, "r2SCAN": {"vacuum_step_hafnia_less_silica_eV": -2.086, "slab_gap_eV": 3.131, "highest_filled_state_shares": {"O": 0.94, "Si": 0.01, "Hf": 0.03, "Sn": 0.01, "Nd": 0.01}, "lowest_empty_state_shares": {"O": 0.58, "Si": 0.01, "Hf": 0.06, "Sn": 0.34, "Nd": 0.0}, "threshold_shift_V": 1.118, "largest_force_left_eV_per_angstrom": 1.125, "dopants": {"Nd": {"effective_coordination_number": 6.66, "oxygen_bond_angstrom": 2.451, "share_of_its_oxygens_on_Si": 0.69, "share_of_its_oxygens_on_Hf": 0.31}, "Sn": {"effective_coordination_number": 5.14, "oxygen_bond_angstrom": 2.055, "share_of_its_oxygens_on_Si": 0.36, "share_of_its_oxygens_on_Hf": 0.64}}, "Si_O_Si_bridges": 42, "oxygens_on_one_Si": 12, "O_O_bonds": 0}, "structure_from_the_learned_potentials": {"cell_angstrom": [10.5, 10.5, 30.0], "elements": "O O O Si O O Si O O Si Si Si O O Si Si O Si O Si O Si Si Si O O Si O Si O O O Si Si O O Si O O Si O O Si O O O O O O O O O O Si O Si Si O O Si O O O O O O O O Si O O O O Hf Hf O O O O O O O O Hf Hf O O Hf O O O Hf O O O O Hf Hf O O O O Hf O Hf O O O Hf O Hf Hf O O O O O Hf Hf Hf O O O Hf Hf O O Hf O Hf O O O Hf O Hf O O O O Hf O Hf O O Sn Nd O Nd Sn O O O O Sn O O Sn O O O O Sn O Sn O O", "tags": "01101111001111000100001000001101110101111011110100001100111001111000101021211221222121121211111111222211122221221211122112212211122222112112221111111111111111111111111", "positions_angstrom": [[9.99, 1.163, 5.662], [7.03, 1.498, 11.242], [3.334, 5.325, 16.478], [6.334, 0.602, 7.452], [10.21, 8.323, 9.617], [7.598, 4.104, 10.81], [7.418, 2.95, 11.921], [1.754, 9.596, 14.171], [8.33, 4.993, 8.154], [7.31, 4.896, 9.419], [9.814, 2.015, 9.452], [5.154, 8.558, 10.309], [6.683, 8.529, 11.073], [0.119, 2.76, 10.647], [10.016, 8.405, 8.043], [2.273, 7.023, 7.272], [2.165, 5.665, 6.374], [7.445, 7.116, 11.395], [5.89, 4.426, 8.738], [10.462, 2.546, 6.451], [2.137, 4.033, 8.443], [7.879, 7.685, 6.229], [2.255, 4.883, 12.584], [8.198, 4.75, 6.538], [9.816, 9.944, 7.542], [5.176, 10.099, 6.9], [4.969, 8.501, 7.122], [7.59, 0.715, 6.433], [4.652, 2.917, 13.317], [7.038, 6.353, 10.034], [8.616, 7.689, 7.666], [3.63, 4.164, 13.115], [10.479, 2.787, 12.291], [10.416, 7.074, 10.605], [2.608, 6.528, 8.797], [8.225, 2.362, 9.103], [9.007, 10.452, 6.217], [0.854, 4.061, 12.81], [2.512, 4.932, 10.975], [7.758, 0.97, 9.887], [2.331, 0.034, 11.817], [3.49, 7.952, 6.677], [4.346, 6.581, 16.275], [9.056, 6.977, 11.515], [9.341, 0.56, 10.11], [4.276, 1.747, 12.273], [8.546, 9.016, 5.465], [8.884, 2.862, 12.619], [6.987, 0.029, 8.817], [0.841, 7.789, 7.321], [8.214, 6.169, 5.695], [1.482, 3.083, 6.09], [4.411, 9.88, 13.393], [3.952, 0.162, 12.042], [6.249, 7.796, 6.384], [5.566, 3.624, 7.339], [1.892, 5.26, 9.525], [6.907, 6.563, 12.885], [10.358, 9.446, 12.606], [2.477, 4.132, 6.858], [10.492, 2.224, 8.034], [6.221, 3.376, 12.963], [4.647, 10.085, 10.682], [4.311, 7.482, 11.126], [7.383, 7.357, 18.931], [5.664, 2.043, 7.652], [4.088, 3.887, 6.711], [4.992, 8.235, 8.711], [1.084, 10.456, 12.871], [6.736, 4.058, 6.291], [0.312, 5.715, 9.76], [9.41, 3.754, 6.108], [3.579, 0.375, 22.521], [8.724, 0.194, 20.471], [2.167, 5.632, 23.006], [5.421, 1.085, 20.124], [2.386, 9.167, 20.873], [8.788, 2.134, 24.486], [8.79, 9.129, 24.487], [2.364, 5.588, 20.855], [1.052, 0.383, 22.721], [6.303, 3.884, 22.721], [0.73, 9.133, 24.533], [6.299, 5.47, 18.801], [10.084, 0.382, 24.113], [10.211, 0.676, 19.125], [4.741, 8.943, 19.641], [2.168, 9.132, 23.006], [2.341, 2.28, 16.638], [8.789, 5.634, 24.488], [8.111, 9.151, 16.777], [8.972, 3.995, 20.437], [8.009, 4.148, 18.634], [8.045, 2.146, 20.769], [7.607, 5.593, 20.828], [7.772, 1.993, 17.073], [3.537, 7.451, 20.338], [6.293, 2.147, 18.644], [8.831, 7.377, 22.529], [3.538, 9.13, 24.479], [8.832, 0.378, 22.53], [0.729, 2.133, 24.534], [0.936, 9.157, 19.044], [4.656, 1.822, 17.671], [0.941, 5.528, 18.984], [6.304, 0.385, 22.721], [3.578, 3.879, 22.523], [1.05, 3.882, 22.718], [4.831, 7.382, 24.108], [10.138, 5.736, 20.518], [7.419, 9.133, 23.014], [2.166, 2.133, 23.006], [7.615, 9.065, 20.968], [5.977, 2.132, 24.534], [5.261, 6.937, 17.595], [10.099, 9.075, 20.541], [7.5, 0.104, 18.806], [4.831, 0.381, 24.106], [10.084, 3.882, 24.112], [1.372, 2.14, 18.374], [5.578, 3.677, 19.804], [1.053, 7.382, 22.72], [6.304, 7.384, 22.723], [3.686, 4.01, 20.399], [4.831, 3.882, 24.107], [5.978, 5.632, 24.535], [5.321, 9.831, 16.821], [9.424, 7.574, 16.729], [5.357, 6.04, 15.027], [7.418, 2.133, 23.013], [3.536, 2.13, 24.477], [3.538, 5.634, 24.478], [0.731, 5.631, 24.533], [10.083, 7.381, 24.112], [7.849, 6.422, 16.395], [8.826, 7.386, 20.391], [3.58, 7.378, 22.522], [2.687, 2.147, 20.728], [0.136, 9.482, 17.167], [8.828, 3.881, 22.53], [7.418, 5.633, 23.015], [5.978, 9.134, 24.534], [3.695, 0.316, 20.32], [10.153, 7.277, 14.943], [1.12, 7.302, 11.618], [0.786, 7.837, 13.495], [3.599, 10.488, 15.781], [3.643, 7.886, 15.653], [4.388, 7.503, 13.318], [7.266, 5.65, 14.686], [10.297, 2.104, 16.96], [2.254, 6.249, 13.511], [4.536, 2.473, 14.874], [10.13, 7.401, 18.656], [6.291, 8.873, 18.161], [4.774, 5.922, 20.069], [2.545, 3.976, 18.715], [3.992, 3.437, 16.637], [10.341, 5.195, 17.3], [0.583, 1.492, 13.057], [8.351, 4.071, 15.014], [0.155, 3.499, 19.439], [9.066, 0.41, 17.312], [5.791, 4.18, 17.304], [9.006, 3.701, 16.858], [2.317, 0.266, 18.725], [2.122, 7.381, 18.897]]}, "structure_after_r2SCAN": {"cell_angstrom": [10.5, 10.5, 30.0], "elements": "O O O Si O O Si O O Si Si Si O O Si Si O Si O Si O Si Si Si O O Si O Si O O O Si Si O O Si O O Si O O Si O O O O O O O O O O Si O Si Si O O Si O O O O O O O O Si O O O O Hf Hf O O O O O O O O Hf Hf O O Hf O O O Hf O O O O Hf Hf O O O O Hf O Hf O O O Hf O Hf Hf O O O O O Hf Hf Hf O O O Hf Hf O O Hf O Hf O O O Hf O Hf O O O O Hf O Hf O O Sn Nd O Nd Sn O O O O Sn O O Sn O O O O Sn O Sn O O", "tags": "01101111001111000100001000001101110101111011110100001100111001111000101021211221222121121211111111222211122221221211122112212211122222112112221111111111111111111111111", "positions_angstrom": [[9.99, 1.163, 5.662], [7.065, 1.493, 11.245], [3.231, 5.228, 16.306], [6.334, 0.602, 7.452], [10.216, 8.298, 9.618], [7.602, 4.132, 10.814], [7.503, 2.941, 11.881], [1.88, 9.657, 14.173], [8.33, 4.993, 8.154], [7.31, 4.896, 9.419], [9.862, 2.006, 9.463], [5.027, 8.523, 10.306], [6.463, 8.355, 11.267], [0.254, 2.723, 10.611], [10.016, 8.405, 8.043], [2.273, 7.023, 7.272], [2.165, 5.665, 6.374], [7.377, 6.978, 11.427], [5.89, 4.426, 8.738], [10.462, 2.546, 6.451], [2.137, 4.033, 8.443], [7.879, 7.685, 6.229], [2.34, 4.973, 12.51], [8.198, 4.75, 6.538], [9.816, 9.944, 7.542], [5.176, 10.099, 6.9], [4.969, 8.501, 7.122], [7.59, 0.715, 6.433], [4.657, 2.893, 13.125], [6.99, 6.357, 9.99], [8.616, 7.689, 7.666], [3.666, 4.144, 13.017], [10.608, 2.825, 12.247], [10.36, 7.018, 10.585], [2.608, 6.528, 8.797], [8.264, 2.382, 9.14], [9.007, 10.452, 6.217], [0.943, 4.125, 12.778], [2.561, 4.928, 10.907], [7.78, 0.974, 9.87], [2.403, 0.095, 11.8], [3.49, 7.952, 6.677], [4.288, 6.438, 16.012], [8.987, 6.949, 11.458], [9.357, 0.551, 10.105], [4.389, 1.803, 11.991], [8.546, 9.016, 5.465], [8.994, 2.842, 12.483], [6.987, 0.029, 8.817], [0.841, 7.789, 7.321], [8.214, 6.169, 5.695], [1.482, 3.083, 6.09], [4.541, 9.987, 13.292], [4.025, 0.212, 11.924], [6.249, 7.796, 6.384], [5.566, 3.624, 7.339], [1.873, 5.262, 9.498], [6.874, 6.317, 12.858], [10.503, 9.447, 12.61], [2.477, 4.132, 6.858], [10.492, 2.224, 8.034], [6.282, 3.403, 12.958], [4.688, 10.105, 10.573], [4.024, 7.609, 11.126], [7.604, 6.891, 18.487], [5.664, 2.043, 7.652], [4.088, 3.887, 6.711], [4.992, 8.235, 8.711], [1.187, 10.498, 12.884], [6.736, 4.058, 6.291], [0.283, 5.675, 9.717], [9.41, 3.754, 6.108], [3.817, -0.155, 22.052], [9.031, -0.31, 20.032], [2.404, 5.101, 22.537], [5.582, 0.573, 19.702], [2.574, 8.644, 20.404], [9.025, 1.603, 24.016], [9.027, 8.599, 24.018], [2.624, 5.058, 20.396], [1.289, -0.148, 22.252], [6.54, 3.353, 22.252], [0.967, 8.602, 24.064], [6.513, 5.013, 18.207], [10.321, -0.149, 23.644], [10.561, 0.188, 18.778], [4.971, 8.444, 19.342], [2.405, 8.601, 22.537], [2.343, 1.931, 16.213], [9.026, 5.103, 24.019], [8.06, 8.677, 16.278], [9.16, 3.488, 19.962], [8.21, 3.715, 18.15], [8.293, 1.628, 20.33], [7.837, 5.077, 20.386], [7.858, 1.469, 16.609], [3.757, 6.902, 19.882], [6.346, 1.387, 18.084], [9.068, 6.846, 22.059], [3.775, 8.599, 24.01], [9.069, -0.153, 22.061], [0.967, 1.602, 24.065], [1.12, 8.631, 18.558], [4.613, 1.686, 17.251], [1.135, 5.053, 18.472], [6.541, -0.146, 22.251], [3.816, 3.349, 22.054], [1.288, 3.351, 22.249], [5.069, 6.851, 23.638], [10.362, 5.212, 20.035], [7.657, 8.603, 22.544], [2.403, 1.603, 22.536], [7.876, 8.559, 20.511], [6.215, 1.602, 24.065], [5.339, 6.699, 17.262], [10.34, 8.518, 20.078], [7.814, -0.42, 18.421], [5.068, -0.149, 23.637], [10.321, 3.351, 23.643], [1.524, 1.603, 18.011], [5.781, 3.163, 19.066], [1.29, 6.851, 22.251], [6.542, 6.853, 22.253], [3.962, 3.493, 19.909], [5.069, 3.351, 23.638], [6.215, 5.101, 24.066], [5.542, 10.0, 17.025], [9.388, 7.088, 16.351], [5.171, 5.879, 14.72], [7.655, 1.603, 22.543], [3.774, 1.6, 24.007], [3.776, 5.103, 24.008], [0.968, 5.1, 24.063], [10.321, 6.851, 23.643], [7.823, 5.909, 16.088], [9.05, 6.854, 19.936], [3.818, 6.847, 22.052], [2.864, 1.628, 20.201], [0.1, 8.98, 16.796], [9.066, 3.35, 22.061], [7.656, 5.102, 22.545], [6.215, 8.604, 24.065], [3.861, -0.236, 19.857], [10.325, 7.006, 14.687], [1.059, 7.142, 11.607], [0.998, 7.844, 13.42], [3.745, 10.432, 15.604], [3.796, 7.893, 15.501], [4.716, 7.628, 13.203], [6.929, 4.991, 14.588], [10.396, 1.534, 16.586], [2.508, 6.351, 13.406], [4.493, 2.306, 14.617], [10.334, 6.859, 18.174], [6.455, 8.42, 17.813], [5.013, 5.383, 19.573], [2.782, 3.522, 18.249], [3.888, 3.302, 16.333], [10.539, 4.625, 16.824], [0.673, 1.534, 13.058], [8.306, 3.608, 14.754], [0.364, 3.0, 18.982], [9.142, -0.106, 16.821], [5.852, 4.084, 16.51], [9.186, 3.164, 16.43], [2.581, -0.296, 18.155], [2.328, 6.89, 18.456]]}, "notes_on_the_results": {"known_limit": "Where our DFT code holds a lanthanide's 4f shell in the core, it uses pslibrary's PAW files with an added f projector. That projector was set by agreement with VASP, so a repeat in VASP isn't wholly independent. "}, "run_times": ["melt and quench of 2 cells with the learned potential PET-MAD, 64 runs (167 atoms): 2,183 to 5,127 s each on 4 vCPUs (AMD EPYC, Intel Xeon).", "r²SCAN relaxation in our DFT code, 128 runs (167 atoms): 126 to 1,354 s each on 16 vCPUs (AMD EPYC, Intel Xeon).", "HSE06 single point in our DFT code, 3 runs (167 atoms): 932 to 1,155 s each on 16 vCPUs (Intel Xeon)."]}